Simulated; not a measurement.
{"material": "amorphous SiO₂/largely crystalline HfO₂ with an oxide layer of 75% Tb and 25% Ti", "family": "dipole layers between amorphous silica and largely crystalline hafnia", "design": {"dopant": "Ti", "codopant": "Tb", "share": 75}, "added_cations_1e14_per_cm2": {"Tb": 5.44, "Ti": 1.81}, "method": "Learned potentials made this structure. NEP89 quenched the two films, and PET-MAD relaxed them, and then, with every mass set to 25 u, melted the middle of the stack at 5000 K, held it at 3200 K for 4.5 ps, cooled it to 1400 K in 9 ps and then to 100 K, and relaxed it. r²SCAN in our DFT code at 500 eV (PAW, Γ point, dipole correction) then relaxed it for up to 12 steps, towards 0.12 eV/Å. Atoms tagged 0 stayed where the potentials put them, and those tagged 2 moved as one body. The undoped stacks' and crystalline oxides' values were calculated beforehand in our DFT code, with the same PAW files. A threshold shift is the vacuum step of a blank, which is the same stack with a layer of HfO₂, less this stack's. The learned potential is poor for open 4f shells, so it melted Y in place of Tb, and only the DFT relaxation tells the two apart. There Tb is trivalent, with its 4f electrons held in the core, so their levels are left out of the gap.", "check_against_measurements": "This method missed its check: for six elements, differences between mean shifts were 0.32 V off, where 0.25 was allowed and predicting no change gives 0.44. That supports a large change's direction, and not its size. The other quantities are unchecked. No measured shift was compared for Tb. Measured with Ti alone, in other stacks: about +0.25 V for 1 nm of its oxide (Maeng et al., Applied Physics Letters 96, 082905, 2010).", "limits": "There is no silicon channel, gate metal or fixed charge, and the layer was put at the interface by hand. The potentials have no explicit long-range electrostatics. PET-MAD's energies favour large dipoles more than r²SCAN's do, so it probably exaggerates differences between layers. The slab's free faces can set its gap. The melt's height is fixed by an assumed volume for each oxide, which the added thickness mostly repeats.", "note": "This is one small glass. Its step scatters from glass to glass by 0.6 to 1.2 V, depending on the layer, so only the mean of many is a prediction. A state's shares are as our DFT code divides it among the atoms, and another division would give other shares.", "caution": "Some of these results are doubtful; see the notes after them.", "zero_of_the_shifts": "The blank only adds HfO₂ to HfO₂, which should shift nothing, yet its vacuum step lies 0.26 ± 0.05 V from that of the stack with no layer, for an unknown cause. So the zero of these shifts is unsure by about that much, and those from the blank were mostly more negative than the measured ones. This layer's mean shift is negative from the blank and positive from the stack with no layer, so the calculation doesn't show which way it moves a threshold.", "threshold_shift_of_all_cells_V": {"mean": -0.257, "standard_error": 0.068, "cells": 128, "mean_from_the_stack_with_no_layer": 0.008}, "r2SCAN": {"vacuum_step_hafnia_less_silica_eV": -0.786, "slab_gap_eV": 3.566, "highest_filled_state_shares": {"O": 0.95, "Si": 0.0, "Hf": 0.04, "Tb": 0.0, "Ti": 0.0}, "lowest_empty_state_shares": {"O": 0.21, "Si": 0.01, "Hf": 0.01, "Tb": 0.01, "Ti": 0.76}, "threshold_shift_V": -0.49, "largest_force_left_eV_per_angstrom": 0.101, "dopants": {"Tb": {"effective_coordination_number": 5.33, "oxygen_bond_angstrom": 2.242, "share_of_its_oxygens_on_Si": 0.48, "share_of_its_oxygens_on_Hf": 0.61}, "Ti": {"effective_coordination_number": 4.13, "oxygen_bond_angstrom": 1.853, "share_of_its_oxygens_on_Si": 0.44, "share_of_its_oxygens_on_Hf": 0.44}}, "Si_O_Si_bridges": 40, "oxygens_on_one_Si": 16, "O_O_bonds": 0}, "structure_from_the_learned_potentials": {"cell_angstrom": [10.5, 10.5, 29.0], "elements": "O O O O O O Si O Si Si Si O O O O O Si Si Si O O O O O O Si Si Si O O O Si O O O O Si O O O O Si O O O O Si Si O O Si Si O O Si O O O O O Si Si Si Si O O O Si O O O Si O O Hf O O Hf Hf Hf O O O Hf O O O O Hf O O O Hf O O Hf O O O O Hf O Hf O O Hf O O O O O O Hf Hf Hf O Hf Hf O O O Hf Hf O Hf O O O Hf O Hf O O O O O O O O Hf Hf O O Hf O O O Tb O Ti O O Tb Ti O O Tb O O Tb Tb Tb O O O", "tags": "010001100100101110101101100111011110100001101111011100001100000110101010222211121121122122122121222111221222211122111111122211121211212121222211111111111111111111111", "positions_angstrom": [[2.609, 7.785, 8.278], [5.721, 6.518, 11.413], [5.663, 5.964, 8.495], [4.306, 8.141, 6.33], [8.296, 1.01, 6.167], [7.756, 7.956, 12.325], [9.668, 1.97, 11.369], [8.242, 5.737, 7.49], [5.286, 4.387, 8.429], [7.709, 4.841, 13.513], [10.488, 8.053, 6.444], [6.395, 3.799, 7.42], [2.251, 4.75, 14.85], [2.153, 3.563, 5.71], [4.943, 4.206, 10.143], [1.388, 9.725, 9.372], [1.651, 5.911, 11.045], [8.825, 5.439, 6.004], [1.273, 8.142, 9.08], [3.838, 4.085, 7.767], [4.297, 1.358, 9.719], [3.247, 6.197, 10.848], [0.274, 1.742, 6.0], [6.74, 10.332, 13.101], [5.731, 2.045, 12.177], [6.728, 1.001, 6.497], [0.624, 3.317, 6.244], [6.752, 0.879, 11.786], [7.74, 6.88, 9.817], [10.153, 0.514, 10.775], [6.477, 1.127, 8.125], [5.468, 0.429, 9.197], [4.519, 3.488, 15.077], [6.409, 0.006, 10.476], [4.345, 6.131, 15.266], [6.797, 8.0, 7.514], [0.682, 3.357, 9.371], [1.538, 8.068, 5.926], [9.853, 0.628, 8.194], [2.889, 5.972, 6.255], [6.051, 10.086, 6.073], [2.88, 0.687, 14.538], [1.437, 1.881, 9.448], [4.785, 4.361, 5.35], [8.139, 1.665, 11.735], [1.511, 4.466, 10.212], [3.854, 4.777, 14.44], [0.464, 0.529, 9.396], [9.567, 6.902, 5.706], [9.773, 3.079, 10.142], [7.628, 9.01, 13.566], [7.338, 6.672, 11.382], [9.976, 4.324, 5.674], [4.895, 9.647, 8.395], [7.15, 6.618, 8.307], [6.222, 2.207, 5.513], [1.121, 5.848, 12.519], [0.978, 7.204, 10.337], [7.487, 4.775, 5.241], [0.604, 3.731, 7.799], [3.409, 4.463, 6.233], [5.507, 8.925, 7.076], [6.265, 3.812, 5.799], [4.57, 5.428, 11.285], [4.031, 0.546, 15.699], [0.049, 7.833, 8.096], [0.032, 2.3, 12.648], [2.859, 7.511, 6.695], [7.969, 5.261, 11.938], [9.984, 9.557, 6.095], [7.124, 8.353, 14.999], [9.77, 0.587, 6.588], [8.879, 3.576, 21.745], [1.886, 8.827, 21.752], [7.13, 10.24, 22.23], [3.63, 1.181, 23.759], [1.825, 9.78, 18.153], [0.229, 0.604, 18.365], [1.998, 3.263, 19.602], [5.381, 2.328, 23.333], [7.29, 5.473, 16.298], [0.078, 5.024, 16.463], [3.635, 8.872, 23.71], [8.364, 3.611, 16.035], [5.721, 7.152, 17.393], [1.883, 6.105, 21.942], [7.132, 6.431, 23.754], [8.911, 6.889, 18.194], [7.131, 4.99, 22.229], [1.882, 3.577, 21.748], [1.935, 1.967, 14.98], [5.385, 3.574, 21.746], [3.631, 10.24, 22.234], [8.585, 4.216, 18.036], [8.881, 8.824, 21.748], [7.141, 5.852, 18.391], [0.133, 6.431, 23.757], [5.38, 0.853, 21.945], [7.132, 1.182, 23.755], [0.118, 4.662, 19.939], [0.197, 5.945, 18.328], [1.675, 1.958, 17.749], [8.881, 2.328, 23.33], [3.633, 3.622, 23.704], [1.807, 7.059, 18.009], [1.884, 7.576, 23.334], [1.882, 0.854, 21.944], [0.131, 1.182, 23.757], [3.634, 6.429, 23.755], [3.778, 2.212, 19.326], [7.076, 1.899, 16.432], [2.06, 4.433, 17.947], [0.132, 10.241, 22.233], [3.632, 4.99, 22.228], [8.84, 8.441, 19.647], [6.993, 7.424, 19.768], [5.329, 3.453, 19.708], [1.352, 3.412, 16.244], [10.215, 7.734, 15.805], [5.462, 4.595, 18.132], [6.907, 2.164, 19.519], [5.382, 7.577, 23.33], [1.882, 2.327, 23.332], [0.131, 8.873, 23.708], [5.409, 8.76, 19.629], [3.657, 9.936, 20.096], [0.164, 7.443, 19.887], [8.882, 0.852, 21.942], [1.977, 8.431, 19.604], [5.38, 8.825, 21.746], [7.218, 0.677, 18.174], [7.213, 9.994, 20.082], [5.382, 6.102, 21.94], [8.444, 9.472, 17.843], [7.129, 8.873, 23.705], [10.035, 2.617, 15.728], [7.132, 3.624, 23.706], [3.841, 7.474, 19.52], [0.129, 3.624, 23.704], [0.132, 4.992, 22.23], [8.882, 7.577, 23.333], [8.883, 6.104, 21.942], [10.443, 9.953, 20.01], [8.916, 3.131, 19.679], [0.29, 2.146, 19.879], [9.02, 9.659, 14.122], [7.315, 3.374, 14.149], [3.731, 2.364, 11.434], [5.504, 10.081, 18.058], [9.169, 9.055, 16.043], [9.006, 1.619, 18.279], [3.692, 1.182, 13.23], [3.54, 0.533, 17.907], [6.176, 6.703, 15.554], [7.178, 4.682, 20.14], [6.537, 5.888, 13.913], [3.747, 6.001, 17.917], [3.589, 4.675, 20.125], [10.256, 10.456, 16.383], [0.057, 0.876, 14.311], [0.418, 6.105, 14.519], [5.659, 1.816, 14.544], [4.143, 4.64, 12.711], [9.077, 5.01, 14.349], [1.792, 10.066, 14.228]]}, "structure_after_r2SCAN": {"cell_angstrom": [10.5, 10.5, 29.0], "elements": "O O O O O O Si O Si Si Si O O O O O Si Si Si O O O O O O Si Si Si O O O Si O O O O Si O O O O Si O O O O Si Si O O Si Si O O Si O O O O O Si Si Si Si O O O Si O O O Si O O Hf O O Hf Hf Hf O O O Hf O O O O Hf O O O Hf O O Hf O O O O Hf O Hf O O Hf O O O O O O Hf Hf Hf O Hf Hf O O O Hf Hf O Hf O O O Hf O Hf O O O O O O O O Hf Hf O O Hf O O O Tb O Ti O O Tb Ti O O Tb O O Tb Tb Tb O O O", "tags": "010001100100101110101101100111011110100001101111011100001100000110101010222211121121122122122121222111221222211122111111122211121211212121222211111111111111111111111", "positions_angstrom": [[2.609, 7.785, 8.278], [5.731, 6.467, 11.36], [5.663, 5.964, 8.495], [4.306, 8.141, 6.33], [8.296, 1.01, 6.167], [7.794, 7.838, 12.244], [9.746, 1.934, 11.348], [8.242, 5.737, 7.49], [5.286, 4.387, 8.429], [7.756, 4.711, 13.383], [10.488, 8.053, 6.444], [6.395, 3.799, 7.42], [2.352, 4.521, 14.752], [2.153, 3.563, 5.71], [5.01, 4.148, 10.105], [1.412, 9.72, 9.34], [1.703, 5.882, 10.971], [8.825, 5.439, 6.004], [1.277, 8.139, 9.076], [3.838, 4.085, 7.767], [4.321, 1.334, 9.726], [3.294, 6.118, 10.734], [0.274, 1.742, 6.0], [6.812, 10.226, 13.038], [5.84, 2.007, 12.144], [6.728, 1.001, 6.497], [0.624, 3.317, 6.244], [6.848, 0.829, 11.764], [7.773, 6.858, 9.786], [10.174, 0.455, 10.756], [6.477, 1.127, 8.125], [5.494, 0.414, 9.2], [4.578, 3.249, 14.898], [6.502, 0.002, 10.43], [4.456, 5.893, 15.225], [6.797, 8.0, 7.514], [0.67, 3.331, 9.356], [1.538, 8.068, 5.926], [9.853, 0.628, 8.194], [2.889, 5.972, 6.255], [6.051, 10.086, 6.073], [3.047, 0.329, 14.314], [1.432, 1.864, 9.425], [4.785, 4.361, 5.35], [8.27, 1.566, 11.86], [1.478, 4.465, 10.154], [3.951, 4.59, 14.346], [0.478, 0.51, 9.373], [9.567, 6.902, 5.706], [9.753, 3.023, 10.109], [7.671, 8.88, 13.472], [7.345, 6.572, 11.322], [9.976, 4.324, 5.674], [4.895, 9.647, 8.395], [7.15, 6.618, 8.307], [6.222, 2.207, 5.513], [1.253, 5.789, 12.463], [1.014, 7.202, 10.338], [7.487, 4.775, 5.241], [0.604, 3.731, 7.799], [3.409, 4.463, 6.233], [5.507, 8.925, 7.076], [6.265, 3.812, 5.799], [4.602, 5.358, 11.218], [4.176, 0.21, 15.49], [0.049, 7.833, 8.096], [0.256, 2.25, 12.518], [2.859, 7.511, 6.695], [7.954, 5.123, 11.8], [9.984, 9.557, 6.095], [7.171, 8.224, 14.897], [9.77, 0.587, 6.588], [9.021, 3.161, 21.501], [2.028, 8.412, 21.508], [7.271, 9.825, 21.987], [3.771, 0.766, 23.515], [1.948, 9.412, 17.912], [0.38, 0.246, 18.152], [2.132, 2.891, 19.361], [5.523, 1.913, 23.089], [7.459, 5.335, 16.125], [0.066, 4.617, 16.258], [3.776, 8.457, 23.466], [8.669, 3.507, 15.794], [5.838, 6.898, 17.338], [2.024, 5.69, 21.699], [7.274, 6.016, 23.511], [9.051, 6.498, 18.047], [7.272, 4.575, 21.985], [2.023, 3.162, 21.504], [2.125, 1.656, 14.709], [5.526, 3.159, 21.502], [3.772, 9.825, 21.99], [8.672, 3.846, 17.822], [9.022, 8.41, 21.505], [7.272, 5.506, 18.229], [0.274, 6.016, 23.513], [5.521, 0.438, 21.701], [7.273, 0.767, 23.511], [0.238, 4.264, 19.726], [0.342, 5.585, 18.162], [1.808, 1.607, 17.488], [9.022, 1.913, 23.086], [3.774, 3.208, 23.46], [1.918, 6.712, 17.748], [2.025, 7.161, 23.091], [2.023, 0.44, 21.7], [0.272, 0.768, 23.513], [3.775, 6.014, 23.511], [3.911, 1.853, 19.076], [7.229, 1.534, 16.256], [2.101, 4.097, 17.72], [0.273, 9.826, 21.989], [3.773, 4.575, 21.985], [8.986, 8.065, 19.437], [7.153, 7.031, 19.62], [5.467, 3.077, 19.464], [1.469, 3.038, 16.001], [10.303, 7.484, 15.74], [5.625, 4.232, 17.888], [7.025, 1.781, 19.297], [5.524, 7.162, 23.087], [2.023, 1.912, 23.089], [0.272, 8.458, 23.464], [5.564, 8.342, 19.354], [3.804, 9.542, 19.832], [0.329, 7.04, 19.689], [9.023, 0.437, 21.698], [2.116, 8.063, 19.369], [5.521, 8.41, 21.502], [7.346, 0.334, 17.933], [7.356, 9.586, 19.841], [5.524, 5.687, 21.696], [8.613, 9.125, 17.627], [7.27, 8.458, 23.461], [10.173, 2.282, 15.424], [7.273, 3.209, 23.463], [3.946, 7.087, 19.318], [0.27, 3.209, 23.46], [0.273, 4.577, 21.986], [9.024, 7.162, 23.09], [9.024, 5.689, 21.699], [10.592, 9.554, 19.777], [9.038, 2.743, 19.45], [0.456, 1.756, 19.65], [9.121, 9.429, 13.944], [7.416, 3.262, 14.071], [3.775, 2.261, 11.498], [5.662, 9.704, 17.817], [9.293, 8.849, 15.863], [9.148, 1.228, 18.102], [3.867, 0.772, 13.004], [3.687, 0.15, 17.697], [6.289, 6.539, 15.471], [7.312, 4.278, 19.914], [6.601, 5.768, 13.8], [3.859, 5.619, 17.715], [3.722, 4.3, 19.859], [10.415, 10.218, 16.14], [0.206, 0.574, 14.018], [0.567, 5.924, 14.45], [5.82, 1.583, 14.508], [4.187, 4.558, 12.632], [9.181, 4.898, 14.129], [1.932, 9.73, 14.022]]}, "notes_on_the_results": {"known_limit": "Where our DFT code holds a lanthanide's 4f shell in the core, it uses pslibrary's PAW files with an added f projector. That projector was set by agreement with VASP, so a repeat in VASP isn't wholly independent. "}, "run_times": ["melt and quench of 2 cells with the learned potential PET-MAD, 64 runs (165 atoms): 2,053 to 5,616 s each on 4 vCPUs (AMD EPYC, Intel Xeon).", "r²SCAN relaxation in our DFT code, 128 runs (165 atoms): 130 to 933 s each on 16 vCPUs (AMD EPYC, Intel Xeon).", "HSE06 single point in our DFT code, 4 runs (165 atoms): 661 to 766 s each on 16 vCPUs (AMD EPYC)."]}